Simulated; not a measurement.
{"molecule": "Ti(SH)3", "what": "How tris(sulfanyl)titanium ionises, takes up an electron and breaks into ions, in the gas", "formula": "H3S3Ti", "ligands": {"SH": "sulfanyl"}, "about": "Each species is calculated as one molecule in vacuum, in its lowest form found. Molecules are chosen to fill series, and some have never been made.", "series": ["The ions of M(SH)3, in the gas", "The ions of TiX3, in the gas", "The ions of Ti(SH)ₙ, in the gas", "Ions by the loss of SH from M(SH)3, in the gas", "Ions by the loss of X from TiX3, in the gas", "Ions by the loss of SH from Ti(SH)ₙ, in the gas"], "method": {"program": "PySCF 2.15.1, with density fitting. Our own code converges most of its orbitals, by direct minimisation, moves the atoms, and does some of its sums in a faster order.", "structures": "Relaxed in ωB97X-D3(BJ) and def2-TZVP (def2-SVP on C and H past 12 atoms), with core potentials beyond Kr, and with diffuse s and p functions for an anion. Differences of its forces gave the harmonic vibrations. Hirshfeld's charges and spins rest on spherical, spin-restricted Hartree–Fock atoms in their ground configurations, with fractional fillings.", "search": "A neutral's shapes, conformers and spins were searched with the learned potential OrbMol-v2, and then with DFT. Each ion was relaxed in its likely spins, first in def2-SVP, from the neutral's structure, from forms that the potential proposed and, with up to 8 atoms, from stretched and bent ones. It's the lowest form that any start reached, even if its bonds changed. Other isomers weren't searched for, and may lie lower.", "energies": "Differences of single points on those structures, with all electrons and scalar relativity (X2C), in x2c-TZVPPall with diffuse s, p and d functions (on H, x2c-TZVPall with a diffuse s). Each electronic state is the lowest found in ωB97X-D3(BJ), and the other methods start from it. Open shells are unrestricted, and so is a singlet where that was found to lower it. The main method is ωB97M-V, whose VV10 term is added after convergence, and B2GP-PLYP is a double hybrid. Each species has the spin that is lowest in ωB97M-V, unless all three other functionals put another lower. PBE0, and r²SCAN more so, tend to spread a hole or an extra electron too widely, which makes such ions too stable. An anion counts only if it holds its electron, in ωB97M-V and at its own structure, since the energy of one that doesn't depends on the basis.", "CCSD(T)": "On BHandHLYP's determinant of the same state, in x2c-QZVPPall with diffuse s to f functions (on H, x2c-TZVPPall with diffuse s and p). The empty orbitals are cut to the natural ones with fillings over about 10⁻⁴, and MP2 adds the rest. The valence is correlated, with the outer core of groups 1 to 12 and the filled d shell of groups 13 and 14. It isn't extrapolated to a complete basis.", "shared_terms": "Every method's value includes the same spin–orbit shift, from two-component X2C with Boettger's screening, in a split-valence basis, with 30% exact and 70% non-collinear Slater exchange, whose spin part is scaled where a transition metal's spin would otherwise change. In tests that scaling itself lowered a state by up to 0.14 eV (2% of an ionisation energy), and which states had it isn't recorded. The shift can also miss much of a degenerate level's lowering, which matters most in small radicals of heavy metals. Adiabatic values and thresholds are for 0 K, with the same unscaled zero-point energies. Vertical ones have none. An affinity is positive where the anion lies below the neutral.", "neutrals_whose_search_was_refined_in_PBE0-D3(BJ)_in_dft": ["Ti(SH)3", "SH"]}, "checks_against_measurements": ["On 24 measured vertical ionisation energies of transition metals' compounds (d⁰ and d¹⁰ halides and oxides, metallocenes and two carbonyls), ωB97M-V is off by a mean of 0.22 eV (2.3%), which passes the limit of 5% that was set beforehand, as do its trends. It had no case like this one, so this counts as unchecked.", "On 23 measured adiabatic ionisation energies of transition metals' compounds (small oxides, carbonyls, Cp compounds and three monofluorides), ωB97M-V is off by a mean of 0.22 eV (2.9%), which passes the limit of 5% that was set beforehand, as do its trends. It had no case like this one, so this counts as unchecked.", "On 36 measured adiabatic electron affinities of transition metals' compounds (mostly oxides and carbonyls, with only two halides), ωB97M-V is off by a mean of 0.20 eV (9.8%), which passes the limit of 12% that was set beforehand, as do its trends. It had no case like this one, so this counts as unchecked.", "On 14 measured vertical detachment energies (two thirds of them of metal halides' closed-shell anions), ωB97M-V is off by a mean of 0.13 eV (2.7%), but that is too few to judge. It gave no value for 1 more. Its mean signed error is -2.0%, and its largest is 0.22 eV. Its differences between related molecules are 17% off, and 5 of the 5 that are clearly not zero have the right sign. The other methods' mean errors are PBE0-D3(BJ) 11.1% on 14, r²SCAN-D4 15.0% on 14, B2GP-PLYP-D3(BJ) 5.4% on 14, CCSD(T) 1.2% on 14.", "On 16 measured thresholds of dissociative ionisation (of halomethanes, three hydrides and three carbonyls), ωB97M-V is off by a mean of 0.25 eV (2.1%), which passes the limit of 3% that was set beforehand, as do its trends. It had no case like this one, so this counts as unchecked.", "Vertical affinities and the other thresholds have no check of their own."], "check_of_the_search": "120 of these molecules, of up to 25 atoms, were drawn at random and calculated again from other starts, with twice the search. Of 63 main-group ones, 59 kept their ionisation energies and adiabatic affinity within 0.05 eV (about 0.5% of an ionisation energy), and in 1 a value changed by over 0.2 eV or only one search found the ion. Of 57 with a transition metal, 54 kept their ionisation energies and adiabatic affinity within 0.05 eV (about 0.5% of an ionisation energy), and in none a value changed by over 0.2 eV or only one search found the ion.", "check_in_a_second_code": "Psi4 1.11 repeated ωB97M-V's single points for 56 small molecules drawn at random, from its own first guess and with no search for the electronic state. Of 99 adiabatic ionisation energies and affinities, 88 agree within 0.02 eV (about 0.2% of an ionisation energy, or 1% of an affinity), and 9 differ by over 0.1 eV. In 8 of those Psi4's total energies are the higher, as they would be if it stopped in a higher state. The median difference is 0.3 meV. ", "doubts": ["Some of these results are doubtful; see the notes after them."], "ionisation": {"vertical_ionisation_energy": {"eV": {"ωB97M-V": 8.36, "PBE0-D3(BJ)": 8.16, "r²SCAN-D4": 7.85, "B2GP-PLYP-D3(BJ)": 7.75, "CCSD(T)": 7.95}, "agreement": "They agree on its sign, and span 0.61 eV (7% of ωB97M-V's).", "of_which_eV": {"spin–orbit": 0.0}}, "adiabatic_ionisation_energy": {"eV": {"ωB97M-V": 8.0, "PBE0-D3(BJ)": 7.81, "r²SCAN-D4": 7.53, "B2GP-PLYP-D3(BJ)": 7.43, "CCSD(T)": 7.61}, "agreement": "They agree on its sign, and span 0.57 eV (7% of ωB97M-V's).", "of_which_eV": {"zero-point": 0.03, "spin–orbit": 0.0}}, "the_ion's_relaxation_from_the_neutral's_structure_in_ωB97M-V_eV": -0.4, "the_orbital_that_is_emptied_in_ωB97M-V": {"percent_on": {"Ti 3d": 81, "Ti 4s": 9, "beyond the free atoms' filled and partly filled shells": 5}, "rms_radius_Å": 1.2, "without_that_electron_it_is_a": "singlet"}}, "attachment": {"vertical_electron_affinity": {"eV": {"ωB97M-V": 1.47, "PBE0-D3(BJ)": 1.4, "r²SCAN-D4": 1.24, "B2GP-PLYP-D3(BJ)": 1.26, "CCSD(T)": 1.34}, "agreement": "They agree on its sign, and span 0.23 eV (16% of ωB97M-V's).", "of_which_eV": {"spin–orbit": 0.0}}, "adiabatic_electron_affinity": {"eV": {"ωB97M-V": 1.96, "PBE0-D3(BJ)": 1.83, "r²SCAN-D4": 1.66, "B2GP-PLYP-D3(BJ)": 1.73, "CCSD(T)": 1.75}, "agreement": "They agree on its sign, and span 0.30 eV (15% of ωB97M-V's).", "of_which_eV": {"zero-point": 0.02, "spin–orbit": 0.0}}, "anion's_vertical_detachment_energy": {"eV": {"ωB97M-V": 2.29, "PBE0-D3(BJ)": 2.16, "r²SCAN-D4": 2.0, "B2GP-PLYP-D3(BJ)": 2.06, "CCSD(T)": 2.12}, "agreement": "They agree on its sign, and span 0.29 eV (13% of ωB97M-V's).", "of_which_eV": {"spin–orbit": 0.0}}, "the_ion's_relaxation_from_the_neutral's_structure_in_ωB97M-V_eV": -0.47, "the_extra_electron's_orbital_in_the_relaxed_anion_in_ωB97M-V": {"percent_on": {"Ti 3d": 89, "beyond the free atoms' filled and partly filled shells": 4}, "rms_radius_Å": 1.2, "without_that_electron_it_is_a": "doublet"}}, "breaking": {"a_threshold_is": "The least energy that an electron has to bring, for two parts at rest in their lowest forms. An ion can appear later than that, since no barrier or rate of breaking is calculated, and attachment happens only at the molecule's resonances, which aren't calculated either. A negative threshold means that the step gives out energy. To break a bond into neutrals or an ion pair, an electron usually has to excite the molecule first, which can take several eV more than the energy given. Only the breaks that are listed were calculated, and another, such as one within a ligand or the loss of H2 or HX, may need less.", "breaks": [{"parts": [{"species": "Ti(SH)2", "name": "bis(sulfanyl)titanium", "spins": {"Ti(SH)2": "triplet", "Ti(SH)2⁺": "doublet", "Ti(SH)2⁻": "doublet"}, "in_ωB97M-V_eV": {"adiabatic ionisation energy": 7.56, "adiabatic electron affinity": 1.38}}, {"species": "SH", "name": "sulfanyl radical", "spins": {"SH": "doublet", "SH⁺": "triplet", "SH⁻": "singlet"}, "in_ωB97M-V_eV": {"adiabatic ionisation energy": 10.39, "adiabatic electron affinity": 2.27}}], "thresholds": [{"bond dissociation energy at 0 K": "Ti(SH)3 → Ti(SH)2 + SH", "eV": {"ωB97M-V": 3.27, "PBE0-D3(BJ)": 3.36, "r²SCAN-D4": 3.51, "B2GP-PLYP-D3(BJ)": 3.44, "CCSD(T)": 3.51}, "agreement": "They agree on its sign, and span 0.24 eV (7% of ωB97M-V's).", "of_which_eV": {"zero-point": -0.09, "spin–orbit": -0.03}}, {"dissociative ionisation": "e⁻ + Ti(SH)3 → Ti(SH)2⁺ + SH + 2 e⁻", "eV": {"ωB97M-V": 10.83, "PBE0-D3(BJ)": 10.83, "r²SCAN-D4": 10.88, "B2GP-PLYP-D3(BJ)": 10.87, "CCSD(T)": 10.99}, "agreement": "They agree on its sign, and span 0.16 eV (1% of ωB97M-V's).", "of_which_eV": {"zero-point": -0.07, "spin–orbit": -0.03}, "dissociation_energy_of_Ti(SH)3⁺_into_these_in_ωB97M-V_eV": 2.83}, {"dissociative ionisation": "e⁻ + Ti(SH)3 → Ti(SH)2 + SH⁺ + 2 e⁻", "eV": {"ωB97M-V": 13.66, "PBE0-D3(BJ)": 13.72, "r²SCAN-D4": 13.88, "B2GP-PLYP-D3(BJ)": 13.73, "CCSD(T)": 13.85}, "agreement": "They agree on its sign, and span 0.22 eV (2% of ωB97M-V's).", "of_which_eV": {"zero-point": -0.1, "spin–orbit": 0.0}, "dissociation_energy_of_Ti(SH)3⁺_into_these_in_ωB97M-V_eV": 5.66}, {"dissociative attachment": "e⁻ + Ti(SH)3 → Ti(SH)2⁻ + SH", "eV": {"ωB97M-V": 1.89, "PBE0-D3(BJ)": 2.21, "r²SCAN-D4": 2.35, "B2GP-PLYP-D3(BJ)": 2.26, "CCSD(T)": 2.08}, "agreement": "They agree on its sign, and span 0.46 eV (24% of ωB97M-V's).", "of_which_eV": {"zero-point": -0.11, "spin–orbit": -0.03}, "dissociation_energy_of_Ti(SH)3⁻_into_these_in_ωB97M-V_eV": 3.85}, {"dissociative attachment": "e⁻ + Ti(SH)3 → Ti(SH)2 + SH⁻", "eV": {"ωB97M-V": 1.01, "PBE0-D3(BJ)": 1.17, "r²SCAN-D4": 1.3, "B2GP-PLYP-D3(BJ)": 1.26, "CCSD(T)": 1.26}, "agreement": "They agree on its sign, and span 0.29 eV (29% of ωB97M-V's).", "of_which_eV": {"zero-point": -0.09, "spin–orbit": 0.0}, "dissociation_energy_of_Ti(SH)3⁻_into_these_in_ωB97M-V_eV": 2.97}, {"ion pair": "e⁻ + Ti(SH)3 → Ti(SH)2⁺ + SH⁻ + e⁻", "eV": {"ωB97M-V": 8.57, "PBE0-D3(BJ)": 8.64, "r²SCAN-D4": 8.67, "B2GP-PLYP-D3(BJ)": 8.7, "CCSD(T)": 8.74}, "agreement": "They agree on its sign, and span 0.17 eV (2% of ωB97M-V's).", "of_which_eV": {"zero-point": -0.07, "spin–orbit": 0.0}}]}], "notes": ["In ωB97M-V the lowest dissociative ionisation here is e⁻ + Ti(SH)3 → Ti(SH)2⁺ + SH + 2 e⁻, at 10.83 eV. It's the lowest in the other methods too.", "In ωB97M-V the lowest dissociative attachment here is e⁻ + Ti(SH)3 → Ti(SH)2 + SH⁻, at 1.01 eV. It's the lowest in the other methods too."]}, "structures": [{"species": "Ti(SH)3", "spin": "doublet", "⟨S²⟩_in_ωB97M-V": 0.76, "in_ωB97X-D3(BJ)": {"parts": [{"part": "Ti", "count": 1, "Hirshfeld_charge_e": 0.38, "Hirshfeld_spin": 1.0}, {"part": "SH", "count": 3, "distances_Å": {"Ti–S": 2.284}, "Hirshfeld_charge_e": -0.12, "Hirshfeld_spin": -0.01}], "angles_degrees": {"S–Ti–S": [119, 120]}, "zero_point_energy_eV": 0.71, "harmonic_wavenumbers_cm⁻¹": "71 82 93 106 171 201 320 379 425 458 522 546 2660 2697 2726", "atoms_Å": "Ti 0.000 0.000 0.000; S 2.258 -0.286 -0.188; H 2.323 0.982 -0.639; S -1.014 1.831 -0.934; H -2.212 1.253 -0.740; S -1.267 -1.706 0.823; H -1.019 -1.129 2.020"}}, {"species": "Ti(SH)3⁺", "spin": "singlet", "spins_relaxed": ["singlet", "triplet"], "starts_relaxed": {"by the learned potential": 56, "by DFT": 10}, "in_ωB97X-D3(BJ)": {"parts": [{"part": "Ti", "count": 1, "Hirshfeld_charge_e": 0.63}, {"part": "SH", "count": 3, "distances_Å": {"Ti–S": 2.192}, "Hirshfeld_charge_e": 0.12}], "angles_degrees": {"S–Ti–S": [112, 113]}, "zero_point_energy_eV": 0.742, "harmonic_wavenumbers_cm⁻¹": "45 117 117 182 260 264 410 440 441 508 590 591 2666 2667 2670", "atoms_Å": "Ti 0.000 0.000 0.000; S 2.068 0.349 0.639; H 2.470 0.058 -0.619; S -0.355 0.625 -2.071; H -1.683 0.595 -1.814; S -1.459 0.848 1.399; H -0.618 0.530 2.410"}}, {"species": "Ti(SH)3⁻", "spin": "triplet", "⟨S²⟩_in_ωB97M-V": 2.01, "spins_relaxed": ["singlet", "triplet"], "electronic_energies_of_other_low_spins_over_this_one_eV": {"singlet": {"ωB97M-V": 0.29, "PBE0-D3(BJ)": 0.3, "r²SCAN-D4": 0.24, "B2GP-PLYP-D3(BJ)": 0.31, "note": "This is a mixture of spins (⟨S²⟩ is 0.92 in ωB97M-V), so the pure singlet's gap may differ much. It's probably about twice as large."}}, "starts_relaxed": {"by the learned potential": 56, "by DFT": 14}, "in_ωB97X-D3(BJ)": {"parts": [{"part": "Ti", "count": 1, "Hirshfeld_charge_e": 0.12, "Hirshfeld_spin": 1.85}, {"part": "SH", "count": 2, "distances_Å": {"Ti–S": 2.412}, "Hirshfeld_charge_e": -0.36, "Hirshfeld_spin": 0.04}, {"part": "SH", "count": 1, "distances_Å": {"Ti–S": 2.421}, "Hirshfeld_charge_e": -0.39, "Hirshfeld_spin": 0.07}], "angles_degrees": {"S–Ti–S": [118, 123]}, "zero_point_energy_eV": 0.689, "harmonic_wavenumbers_cm⁻¹": "49 67 75 90 182 184 270 344 370 420 442 484 2707 2707 2724", "atoms_Å": "Ti 0.000 0.000 0.000; S 2.205 -0.093 -0.975; H 2.305 1.247 -0.911; S -1.415 1.879 -0.576; H -1.921 1.439 -1.738; S -1.024 -1.903 1.072; H -1.838 -1.094 1.774"}}], "notes_on_the_results": {"doubts": ["ωB97M-V is 0.41 eV from CCSD(T) for the vertical ionisation energy (and over 0.35 eV for the adiabatic ionisation energy), so the main value is unsure.", "CCSD(T) is unsure, since its triples move it by 0.78 eV for the vertical ionisation energy (and over 0.6 eV for the adiabatic ionisation energy).", "The methods disagree on the spin of Ti(SH)2⁻: the quartet is lower in PBE0-D3(BJ) and r²SCAN-D4, by up to 0.05 eV. The relaxed Ti(SH)2⁻ is taken as the doublet in every method.", "In the reference determinant of B2GP-PLYP-D3(BJ), Ti(SH)2⁻ is a mixture of spins (⟨S²⟩ is 1.07, against 0.75 for a pure doublet), which makes B2GP-PLYP-D3(BJ) less sure."]}, "run_times": ["ωB97X-D3(BJ) relaxations of a neutral species, with its vibrations, and its single points in four functionals and with spin–orbit coupling, and its ions at that structure, its Hartree–Fock orbitals and its dipole in small fields, in PySCF, 3 runs (2 to 7 atoms): 40 to 1,271 s each on 4 vCPUs (AMD EPYC).", "CCSD(T) in a quadruple-zeta basis, in PySCF, 6 runs (7 atoms): 125 to 887 s each on 16 vCPUs (AMD EPYC, Intel Xeon).", "search over the ions' shapes, conformers and spins, with the learned potential OrbMol-v2, 2 runs (5 to 7 atoms): 31 to 43 s each on 4 vCPUs (AMD EPYC, Intel Xeon).", "ωB97X-D3(BJ) relaxations of a cation, with its vibrations, and its single points in four functionals and with spin–orbit coupling, in PySCF, 3 runs (2 to 7 atoms): 25 to 939 s each on 4 vCPUs (AMD EPYC).", "ωB97X-D3(BJ) relaxations of an anion, with its vibrations, and its single points in four functionals and with spin–orbit coupling, in PySCF, 3 runs (2 to 7 atoms): 28 to 2,859 s each on 4 vCPUs (AMD EPYC).", "search over shapes, conformers and spins, with the learned potential OrbMol-v2 (5 atoms): 25 s on 4 vCPUs (AMD EPYC).", "CCSD(T) in a quadruple-zeta basis, in PySCF, 3 runs (5 atoms): 213 to 717 s each on 8 vCPUs (AMD EPYC, Intel Xeon).", "CCSD(T) in a quadruple-zeta basis, in PySCF, 3 runs (2 atoms): 8 to 18 s each on 4 vCPUs (AMD EPYC)."]}